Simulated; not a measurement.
{"formula": "Sc3TiO6", "space_group": "P-1", "property": "surface energy and band edges", "of": {"face": "(0 1 3)", "termination": "Sc2O3, with Sc2Ti2O6 at 0.39 Å beneath it as cut"}, "method": {"name": "r²SCAN+U (U = 1.4 eV on Ti) on a slab", "program": "dft"}, "notes": ["The cut breaks 13.2 Sc–O (2.04 to 2.22 Å) and 3.3 Ti–O (2.05 to 2.08 Å) bonds per nm², for the two new faces together.", "In the slab, the orbitals that have a U started from the crystal's own filling. The free atoms were slightly shaken. The outer ions' other fillings weren't searched, and one may lie lower.", "The slab is bare and stoichiometric. A learned potential (PET-OMat) chose its cut and starting positions, from which r²SCAN+U relaxed it.", "The remaining notes are on the crystal's structure and ground state.", "The crystal's structure is within 0.1 Å of space group R-3.", "r²SCAN+U can choose the wrong magnetic order, or give one to a crystal that really has none.", "A U can give moments to a compound with one d electron that really has none, as it does the metal SrVO₃, and VO₂, whose ions really pair.", "With a U, an order of the d orbitals can distort a crystal far more than it really does."], "caution": "Some of these results are doubtful; see the notes after them.", "values": {"surface_energy_J_per_m2": null, "ionisation_energy_eV": null, "electron_affinity_eV": null}, "structure": {"cell": {"a": 6.137, "b": 6.177, "c": 6.183, "alpha": 92.14, "beta": 92.21, "gamma": 91.6}, "sites": [["Sc", "2i", 0.0604, 0.5714, 0.7546], ["Sc", "2i", 0.2471, 0.9408, 0.4324], ["Sc", "2i", 0.4313, 0.2492, 0.9384], ["Ti", "1a", 0, 0, 0], ["Ti", "1h", 0.5, 0.5, 0.5], ["O", "2i", 0.0347, 0.9004, 0.684], ["O", "2i", 0.0985, 0.3133, 0.9634], ["O", "2i", 0.1914, 0.5869, 0.4256], ["O", "2i", 0.3105, 0.9667, 0.0961], ["O", "2i", 0.4081, 0.5748, 0.8143], ["O", "2i", 0.4253, 0.1859, 0.5923]], "relaxed_in": "r²SCAN+U (U = 1.4 eV on Ti)", "starting_structure": "a calculated one from the Alexandria database", "slab": {"atoms": 120, "thickness_A": 11.6, "surface_cell": {"a": 6.14, "b": 19.75, "gamma": 89.2}}}, "ground_state": {"method": "r²SCAN+U", "program": "dft", "energy_above_hull_meV_per_atom": 4, "magnetic_order": "ferromagnetic", "kind_of_order_is_decided_in_this_method": false}, "notes_on_the_results": {"notes": ["The slab, or the cell that it's set against, may not have kept the crystal's state of spins and orbitals. So its figures are unreliable, and none is given as a value.", "The remaining notes are on the crystal's structure and ground state.", "The crystal's relaxation began in space group R-3 with 20 atoms in the primitive cell, and didn't keep that symmetry.", "The magnetic order is undecided, since the lowest states are too close to rank with confidence.", "The gap depends on the order: in r²SCAN+U and on the same k-points, another state, with opposed spins and no net moment, has a gap that is 0.16 eV wider."], "on_the_method": {"known_error": "None applies, since it gives no value."}}, "run_times": {"this_property": ["The learned potential PET-OMat, first guess at the structure, which DFT may not use (20 atoms): 12 s on 4 vCPUs (AMD EPYC).", "The learned potential PET-OMat, screening and relaxations of candidate slabs, 8 runs: from 8 s (at most 96 atoms) to 3.8 min (at most 200 atoms, 9 faces) on 16 vCPUs (Intel Xeon), summing to 13 min.", "r²SCAN+U relaxation in a fixed cell, 5 runs (spin-polarised): from 41 s (20 atoms, 60 k-points, 5 steps) to 20 min (120 atoms, 3 k-points, cell with vacuum, 25 steps) on 16 vCPUs (AMD EPYC), summing to 42 min.", "r²SCAN+U relaxation in a fixed cell (140 atoms, 4 k-points, spin-polarised, cell with vacuum, 16 steps): 21 min on 32 vCPUs (AMD EPYC).", "r²SCAN+U single point, 9 runs (spin-polarised): from 13 s (20 atoms, 60 k-points) to 19 min (200 atoms, 4 k-points, cell with vacuum) on 16 vCPUs, summing to 40 min.", "r²SCAN+U single point (200 atoms, 24 k-points, spin-polarised, cell with vacuum): 1.7 h on 32 vCPUs (Intel Xeon).", "r²SCAN+U single point with band energies (20 atoms, 36 k-points, bands at 1 k-point, spin-polarised): 11 s on 16 vCPUs (AMD EPYC).", "HSE06 single point with band energies (20 atoms, 36 k-points, bands at 2 k-points, spin-polarised): 95 s on 16 vCPUs (AMD EPYC).", "Together these used 92 vCPU-hours.", "These runs were for 4 cuts of its faces together."]}}